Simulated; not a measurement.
{"formula": "C15H12Br2N2O3", "space_group": "Cc", "property": "point defect", "of": {"defect": "F on O's site", "site": ["O", "4a", 0.2174, 0.0884, 0.7067]}, "method": {"name": "HSE06 supercell at one k-point, with the atoms held where r²SCAN+rVV10 left them after a search in PBEsol, and corrected for its size", "program": "VASP 6.6.1, with our DFT code for the band gap and the permittivities, and pydefect 0.10.1 for the correction"}, "notes": ["Only the nearest neighbours are listed, so longer bonds may be left out.", "The remaining notes are on the crystal's structure and ground state.", "In a crystal of molecules, the gap in r²SCAN+rVV10 was typically 35 to 45% narrower than by G₀W₀ in our tests."], "caution": "Some of these results are doubtful; see the notes after them.", "values": {"host_band_gap_eV": 3.19, "stable_charges": [1, 0], "transition_levels": [{"charges": "+1/0", "above_valence_band_eV": 1.7, "below_conduction_band_eV": 1.49}]}, "structure": {"cell": {"a": 10.434, "b": 12.882, "c": 10.793, "beta": 94.83}, "sites": [["C", "4a", 0, 0.0243, 0], ["C", "4a", 0.0058, 0.1066, 0.0832], ["C", "4a", 0.0199, 0.2746, 0.2472], ["C", "4a", 0.1499, 0.3526, 0.8026], ["C", "4a", 0.159, 0.2643, 0.7308], ["C", "4a", 0.1933, 0.3483, 0.928], ["C", "4a", 0.2112, 0.1715, 0.7798], ["C", "4a", 0.2455, 0.2587, 0.981], ["C", "4a", 0.2547, 0.1694, 0.9079], ["C", "4a", 0.3034, 0.0744, 0.9658], ["C", "4a", 0.3543, 0.1817, 0.3686], ["C", "4a", 0.3984, 0.3662, 0.3418], ["C", "4a", 0.4019, 0.2815, 0.4232], ["C", "4a", 0.4452, 0.4626, 0.3792], ["C", "4a", 0.4552, 0.297, 0.5466], ["H", "4a", 0.0137, 0.3508, 0.2901], ["H", "4a", 0.0397, 0.0499, 0.531], ["H", "4a", 0.0529, 0.0959, 0.1754], ["H", "4a", 0.1205, 0.2526, 0.2431], ["H", "4a", 0.1064, 0.4226, 0.7625], ["H", "4a", 0.2531, 0.0299, 0.7626], ["H", "4a", 0.2774, 0.2542, 0.079], ["H", "4a", 0.3309, 0.0746, 0.0657], ["H", "4a", 0.3582, 0.3538, 0.2472], ["H", "4a", 0.3728, 0.1059, 0.5396], ["H", "4a", 0.4383, 0.4732, 0.8143], ["H", "4a", 0.4701, 0.2827, 0.8007], ["O", "4a", 0.2174, 0.0884, 0.7067], ["O", "4a", 0.3208, 0.1724, 0.2569], ["O", "4a", 0.4569, 0.2148, 0.6253], ["N", "4a", 0.3088, 0.0072, 0.397], ["N", "4a", 0.349, 0.0981, 0.4467], ["Br", "4a", 0.0904, 0.2657, 0.5631], ["Br", "4a", 0.1716, 0.4679, 0.027]], "relaxed_in": "r²SCAN+rVV10", "starting_structure": "a measured one from the Crystallography Open Database"}, "ground_state": {"method": "r²SCAN+rVV10", "program": "our DFT code", "energy_above_hull_meV_per_atom": 325, "magnetic_order": "none"}, "notes_on_the_results": {"notes": ["Charges from +1 to −1 were calculated, in a supercell of 136 atoms whose images lie 10.4 Å apart. There, at one mean-value k-point, away from Γ, VASP relaxed twelve defect structures with PBEsol, and then, with r²SCAN+rVV10, the best at each charge that the defect held. A relaxation stops, often at its first step in the second functional, once it is predicted to gain under 4 meV more in the first or 8 meV in the second, and that gain is counted. One that runs out of steps may have up to 50 meV left. The size correction (after Kumagai and Oba) uses a static permittivity of 3.3 to 4.9 by axis. Of three sites it is on the one that is lowest at a charge of +1, by 0.23 and 2.46 eV in PBEsol. Its other charges were started only there, and on another site its levels may differ.", "VASP then ran HSE06 on three of the defect's structures and on the perfect cell, with the atoms held. Those are the states that were stable in r²SCAN or might become so, and the hybrid hasn't tested any other charge. The valence-band top is the perfect cell's highest level, moved by r²SCAN's step from its k-point to the true top, and the gap of 3.2 eV is HSE06's by our DFT code.", "As the Fermi level rises through the gap, the defect's charge goes from +1 to 0. (+1/0) lies 1.70 eV above the valence-band top and 1.49 eV below the conduction-band bottom. No negative state was found to be stable in the gap (though the crossing (0/−1) lies only 0.26 eV inside the conduction band).", "Counting from the valence-band top, the study from r²SCAN+rVV10's energies, in the same gap, has (+1/0) at 1.63 eV; (0/−1) at 3.18 eV.", "At a charge of +1, it has 1 C at 1.36 Å, where O had 1 H at 1.02 Å and 1 C at 1.33 Å (of which 1 H is now 1.93 Å away), and one H atom has moved 0.9 Å away from the defect's site. At a charge of 0, with one unpaired electron and 69% of the atoms' spin on four C and one N, it has 1 C at 1.37 Å, where O had 1 H at 1.02 Å and 1 C at 1.33 Å (of which 1 H is now 1.97 Å away), and one H atom has moved 0.8 Å away from the defect's site.", "At a charge of −1, HSE06 leaves a force of 1.0 eV/Å, net of any in the perfect cell, on an atom of a localised state that misses being stable by 0.26 eV, so that state might gain up to some tenths of an eV by relaxing.", "HSE06 often makes so wide a gap too narrow, by a few tenths of an eV or, in the widest, by over 2 eV, so levels may lie further from one edge or both than is given, and one just inside the true gap may be missed.", "The remaining notes are on the crystal's structure and ground state.", "Its volume ends 6% smaller than in the measured structure from which it began. The calculation leaves out thermal and zero-point expansion."], "on_the_method": {"known_error": "Twenty donors' levels were 0.13 eV from measured ones on average, but the eight deeper than 0.1 eV were 0.3 off and the worst 1.2."}}, "run_times": {"this_property": ["Our DFT code, r²SCAN single point, 2 runs (68 atoms): 25 s (18 k-points) and 53 s (63 k-points) on 16 vCPUs (Intel Xeon).", "Our DFT code, r²SCAN single point with band energies, 3 runs (68 atoms): from 22 s (18 k-points, bands at 12 k-points) to 48 s (18 k-points, bands at 52 k-points) on 16 vCPUs (Intel Xeon), summing to 98 s.", "Our DFT code, HSE06 single point with band energies (68 atoms, 18 k-points, bands at 1 k-point): 4.3 min on 32 vCPUs (Intel Xeon).", "Our DFT code, r²SCAN DFPT Γ-point phonons, permittivity and Born charges with their ground state (68 atoms, 30 k-points, further k-points of its own for the field's response): 17 min on 16 vCPUs (Intel Xeon).", "pydefect, finite-size charge corrections, 13 runs: 2 to 4 s each on 4 vCPUs, summing to 34 s.", "Its runs, timed or not, include those on the perfect crystal, and the semilocal search for the defect's structures."]}}